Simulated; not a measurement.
{"formula": "NaEuHgSb", "space_group": "F-43m", "property": "effective masses", "method": {"name": "r²SCAN+rVV10 without spin–orbit coupling or phonons, as the bare bands' conductivity masses, averaged over each edge's carriers at 300 K", "program": "The DFT code and BoltzTraP2 26.3.1", "known_error": "We have no test on magnets, whose masses depend strongly on the functional."}, "notes": ["The distance to the next band is the least at one k-point, among the states within 0.1 eV of the edge.", "A density-of-states mass is that of one band with both spins which would hold as many carriers.", "The moments are held in their order, which a real crystal may have lost at 300 K. Another order, even of nearly the same energy, can halve or double a heavy mass.", "r²SCAN+rVV10 puts europium's filled 4f states too high, so the holes here may be theirs where a real crystal's aren't.", "Coordinates of k are in the reciprocal axes of the conventional cell.", "The remaining notes are on the crystal's structure and ground state.", "r²SCAN can make the volume of a compound of divalent Eu 5% too small.", "r²SCAN puts europium's filled 4f states too high, so the real gap may be much wider than r²SCAN's.", "The ground state's two gaps alone don't show whether spin–orbit coupling has inverted the bands.", "With spin–orbit coupling a gap in r²SCAN+rVV10 is usually too narrow, unless the bands are inverted, so it needn't be nearer the real one than the gap without.", "r²SCAN+rVV10 can choose the wrong magnetic order, or give one to a crystal that really has none."], "caution": "Some of these results are doubtful; see the notes after them.", "values": {"electron_mass_mₑ": 0.22, "electron_density_of_states_mass_mₑ": 0.9, "effective_density_of_conduction_states_at_300_K_per_cm3": 2.2e+19, "conduction_bottom_at": "near k = (0.46, 0.46, 0)", "distance_to_the_next_conduction_band_of_its_spin_eV": 0.45, "distance_to_the_conduction_bottom_of_the_other_spin_eV": 0.24, "hole_mass_mₑ": 0.55, "hole_density_of_states_mass_mₑ": 3.4, "effective_density_of_valence_states_at_300_K_per_cm3": 1.6e+20, "valence_top_at": "near k = (0.35, 0.35, 0)", "distance_to_the_next_valence_band_of_its_spin_eV": 0.26, "distance_to_the_valence_top_of_the_other_spin_eV": 0.62}, "structure": {"cell": {"a": 7.61}, "sites": [["Na", "4a", 0, 0, 0], ["Eu", "4b", 0.5, 0.5, 0.5], ["Hg", "4c", 0.25, 0.25, 0.25], ["Sb", "4d", 0.75, 0.75, 0.75]], "relaxed_in": "r²SCAN+rVV10", "starting_structure": "a calculated one from the Open Quantum Materials Database"}, "ground_state": {"method": "r²SCAN+rVV10", "program": "dft", "energy_above_hull_meV_per_atom": 0, "magnetic_order": "ferromagnetic"}, "notes_on_the_results": {"notes": ["Spin–orbit coupling, which is left out, takes much of r²SCAN+rVV10's gap, so the real masses may be far from these, and even several times lighter.", "HSE06 puts the conduction bottom at L, so the electrons' masses may differ from these.", "HSE06 puts the valence top near k = (0.4, 0.4, 0.4), so the holes' masses may differ from these.", "The gap of these bands, 0.20 eV, is well under HSE06's, 0.76, so a light band's mass is probably too light."]}, "run_times": {"this_property": ["r²SCAN+rVV10 single point with band energies, 3 runs (4 atoms, 432 k-points, spin-polarised): from 9 s (bands at 1 k-point) to 32 s (bands at 123 k-points) on 4 vCPUs (Intel Xeon), summing to 55 s.", "r²SCAN+rVV10 single point with band energies, 4 runs (4 atoms, 432 k-points, spin-polarised): from 8 s (bands at 320 k-points) to 31 s (bands at 256 k-points) on 16 vCPUs, summing to 64 s.", "BoltzTraP2, band interpolation and Boltzmann transport (4 atoms, 10 bands, 617 irreducible k-points): 28 s on 4 vCPUs (Intel Xeon).", "Together these used 23 vCPU-minutes."]}}